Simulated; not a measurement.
{"formula": "La3NpO4Cl4", "space_group": "P4mm", "property": "Mössbauer parameters", "of": {"nucleus": "237Np"}, "method": {"name": "r²SCAN", "program": "dft", "known_error": "In our tests its isomer shifts missed 6 measured ones by 6 mm/s on average, of a range of 92."}, "notes": ["The parameters are for atoms at rest. They are calculated with harder PAW data than usual. Velocities are for the γ ray of 59.54 keV. They are calculated without the U, on the structure and in the magnetic order that r²SCAN+U gave. The coupling is eQVzz, for the ground level's tabulated quadrupole moment Q of +3886 mb (Stone, IAEA, INDC(NDS)-0833, 2021).", "The isomer shift is against NpAl₂, from the density at the nucleus by a straight line that is fitted to the measured shifts of 6 sites. So few sites, of which only one is in a metal, make the known error itself unsure. The one of Np(VI) was missed by 16 mm/s when it was left out of the fit. We haven't compared this nucleus's calculated couplings with measured ones.", "Spin–orbit coupling is left out, which can move the gradients at and beside Np. In our tests it moved some heavy elements' by next to nothing, and Bi's in Bi₂Se₃ by over half.", "The gradients are those of the magnetic state, whose order, uneven filling of the orbitals or slight distortion can give a site a gradient or an asymmetry that the structure's symmetry forbids.", "The remaining notes are on the crystal's structure and ground state.", "The ground state's moments on neptunium are the spins alone, without the orbital moments that spin–orbit coupling brings. The real moments on neptunium, and their order, may be quite different, or they may vanish.", "With spin–orbit coupling a gap in r²SCAN+U is usually too narrow, so it needn't be nearer the real one than the gap without.", "r²SCAN+U can choose the wrong magnetic order, or give one to a crystal that really has none."], "caution": "The crystal's structure or ground state is in some doubt; see the notes after the results.", "structure": {"cell": {"a": 4.099, "c": 13.869}, "sites": [["La", "1a", 0, 0, 0], ["La", "1a", 0, 0, 0.4961], ["La", "1b", 0.5, 0.5, 0.6721], ["Np", "1b", 0.5, 0.5, 0.1747], ["O", "2c", 0.5, 0, 0.0877], ["O", "2c", 0.5, 0, 0.5841], ["Cl", "1a", 0, 0, 0.2682], ["Cl", "1a", 0, 0, 0.7697], ["Cl", "1b", 0.5, 0.5, 0.3982], ["Cl", "1b", 0.5, 0.5, 0.9028]], "relaxed_in": "r²SCAN+U (U = 1 eV on Np)", "starting_structure": "a calculated one, made by putting other elements into a structure from the Materials Project or the Crystallography Open Database and relaxing it with the learned potential PET-OMat"}, "values": {"sites": {"Np": {"isomer_shift_mm_per_s": 30, "quadrupole_coupling_mm_per_s": null}}}, "ground_state": {"method": "r²SCAN+U", "program": "dft", "energy_above_hull_meV_per_atom": 2, "magnetic_order": "ferromagnetic", "kind_of_order_is_decided_in_this_method": false}, "notes_on_the_results": {"notes": ["At Np the calculation gives a quadrupole coupling eQVzz of +35.03 mm/s, from Vzz = +17.9 at 64° to its shortest bond (to O) and η = 0.02, with Vzz in 10²¹ V/m².", "No quadrupole coupling is given as a value, since the f shell may be partly filled, and this calculation can't be relied on for which of its orbitals are filled.", "No hyperfine field is given, since at Np it usually comes mostly from the 5f electrons' orbital moment, which needs spin–orbit coupling.", "The remaining notes are on the crystal's structure and ground state.", "The magnetic order is undecided, since the lowest states are too close to rank with confidence.", "An order of the f orbitals shifts atoms by up to 0.02 Å, which is averaged out in the structure that is given.", "The electrons with a U may settle in several states, and this is the lowest that a search found in this cell."]}, "run_times": {"this_property": ["r²SCAN single point (12 atoms, 36 k-points, spin-polarised): 85 s on 4 vCPUs (Intel Xeon).", "r²SCAN single point (12 atoms, 168 k-points, spin-polarised): 59 s on 16 vCPUs (Intel Xeon).", "r²SCAN single point with electric field gradients (12 atoms, 168 k-points, spin-polarised, 800 eV cutoff): 3.0 min on 16 vCPUs (AMD EPYC).", "Together these used 69 vCPU-minutes."]}}